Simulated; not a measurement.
{"formula": "Li2GeF6", "space_group": "P4_2/mnm", "property": "phonon spectrum", "method": {"name": "harmonic phonons by finite displacements in r²SCAN", "program": "The DFT code for the forces and phonopy 4.13 for the interpolation, with our own scripts for the force constants and sums", "known_error": "In our tests of r²SCAN on insulators without moments, the highest optical frequency at Γ, without any longitudinal shift, was typically 1.3% from the measured one (91 crystals) and the entropy at 298 K 1.2% (62), with nine in ten within about 6 and 4%, but one soft polar mode was 30% too low."}, "notes": ["The force constants are from frozen waves at 8 distinct wavevectors, on a superlattice that is at least 12 Å across.", "The LO–TO splitting is from Born charges and ε∞ found by perturbation theory with r²SCAN.", "The optical frequencies at Γ are without the shift of the longitudinal modes.", "The sums over the modes are given whether or not the crystal survives to each temperature, and leave out anharmonicity and thermal expansion.", "An instability between the calculated wavevectors could be missed, as could a weak one to a uniform strain.", "The Debye temperature is that of a Debye spectrum with the same mean frequency, and can lie far from the usual one, which rests on the sound waves.", "The dispersion's lines are in the reciprocal axes of the conventional cell, and run from Γ up to the wave that doubles the primitive cell. A point with * is interpolated, which is least sure for the lowest branches, and can make a real mode imaginary. At ζ = 0 the longitudinal modes have their shift for that direction.", "The remaining notes are on the crystal's structure and ground state.", "The gap of a halide in r²SCAN is typically 25 to 35% too narrow, by our tests."], "structure": {"cell": {"a": 4.558, "c": 8.756}, "sites": [["Li", "4e", 0, 0, 0.3384], ["Ge", "2a", 0, 0, 0], ["F", "4f", 0.2805, 0.2805, 0], ["F", "8j", 0.3096, 0.3096, 0.3493]], "relaxed_in": "r²SCAN", "starting_structure": "a calculated one from the Materials Project"}, "values": {"has_imaginary_modes": false, "highest_frequency_cm-1": 686, "optical_frequencies_at_gamma_cm-1": [70, 86, 86, 107, 138, 157, 157, 180, 180, 216, 244, 250, 250, 255, 255, 256, 259, 259, 301, 301, 307, 315, 315, 327, 329, 329, 330, 330, 331, 337, 340, 351, 360, 385, 385, 387, 404, 447, 456, 490, 490, 497, 541, 573, 573, 590, 590, 605, 625, 636, 676], "highest_longitudinal_frequency_at_gamma_cm-1": 686, "frequencies_at_zone_boundary_cm-1": {"Z": [55, 55, 56, 56, 88, 88, 98, 98, 171, 171, 175, 175, 231, 231, 243, 243, 259, 259, 260, 260, 282, 282, 299, 299, 306, 306, 328, 328, 336, 336, 344, 344, 358, 358, 360, 360, 365, 365, 432, 432, 469, 469, 493, 493, 526, 526, 575, 575, 587, 587, 629, 629, 682, 682], "X": [94, 94, 104, 104, 129, 129, 134, 134, 140, 140, 188, 188, 218, 218, 233, 233, 262, 262, 268, 268, 284, 284, 288, 288, 289, 289, 312, 312, 319, 319, 334, 334, 352, 352, 369, 369, 410, 410, 433, 433, 449, 449, 482, 482, 510, 510, 582, 582, 625, 625, 629, 629, 653, 653], "R": [95, 95, 109, 109, 124, 124, 132, 132, 144, 144, 194, 194, 213, 213, 234, 234, 255, 255, 264, 264, 288, 288, 290, 290, 301, 301, 313, 313, 313, 313, 340, 340, 341, 341, 372, 372, 414, 414, 415, 415, 460, 460, 477, 477, 524, 524, 579, 579, 616, 616, 632, 632, 653, 653], "M": [107, 107, 118, 118, 120, 120, 130, 130, 166, 166, 166, 166, 185, 185, 219, 219, 244, 244, 247, 247, 263, 263, 288, 288, 316, 316, 329, 329, 332, 332, 351, 351, 355, 355, 372, 372, 413, 413, 422, 422, 432, 432, 501, 501, 537, 537, 576, 576, 612, 612, 620, 620, 624, 624], "A": [111, 111, 113, 113, 129, 129, 130, 130, 166, 166, 166, 166, 185, 185, 218, 218, 245, 245, 250, 250, 263, 263, 288, 288, 313, 313, 317, 317, 352, 352, 352, 352, 353, 353, 370, 370, 400, 400, 411, 411, 445, 445, 508, 508, 537, 537, 582, 582, 604, 604, 618, 618, 626, 626]}, "dispersion_cm-1": {"(ζ, 0, 0)": {"ζ = 0": [0, 0, 0, 70, 86, 86, 107, 138, 157, 157, 180, 180, 216, 244, 250, 254, 255, 255, 256, 259, 272, 301, 307, 315, 315, 326, 327, 329, 330, 330, 331, 337, 340, 351, 360, 382, 385, 387, 404, 428, 447, 456, 490, 490, 497, 541, 573, 586, 590, 605, 625, 636, 676, 679], "ζ = 1/4*": [55, 61, 84, 96, 106, 112, 117, 125, 146, 163, 171, 183, 219, 232, 249, 249, 255, 257, 266, 270, 270, 289, 292, 301, 302, 306, 311, 322, 323, 323, 336, 345, 346, 356, 362, 373, 396, 410, 415, 426, 445, 463, 494, 495, 499, 501, 582, 584, 608, 620, 626, 635, 658, 672], "ζ = 1/2": [94, 94, 104, 104, 129, 129, 134, 134, 140, 140, 188, 188, 218, 218, 233, 233, 262, 262, 268, 268, 284, 284, 288, 288, 289, 289, 312, 312, 319, 319, 334, 334, 352, 352, 369, 369, 410, 410, 433, 433, 449, 449, 482, 482, 510, 510, 582, 582, 625, 625, 629, 629, 653, 653]}, "(ζ, ζ, 0)": {"ζ = 0": [0, 0, 0, 70, 86, 86, 107, 138, 157, 157, 180, 180, 216, 244, 250, 254, 255, 255, 256, 259, 272, 301, 307, 315, 315, 326, 327, 329, 330, 330, 331, 337, 340, 351, 360, 382, 385, 387, 404, 428, 447, 456, 490, 490, 497, 541, 573, 586, 590, 605, 625, 636, 676, 679], "ζ = 1/4": [70, 74, 108, 117, 118, 122, 122, 130, 146, 148, 162, 182, 219, 229, 229, 236, 249, 252, 261, 263, 272, 277, 287, 292, 309, 309, 319, 322, 322, 326, 333, 344, 353, 356, 359, 372, 404, 413, 418, 423, 446, 464, 484, 495, 508, 515, 574, 600, 611, 612, 623, 633, 645, 658], "ζ = 1/2": [107, 107, 118, 118, 120, 120, 130, 130, 166, 166, 166, 166, 185, 185, 219, 219, 244, 244, 247, 247, 263, 263, 288, 288, 316, 316, 329, 329, 332, 332, 351, 351, 355, 355, 372, 372, 413, 413, 422, 422, 432, 432, 501, 501, 537, 537, 576, 576, 612, 612, 620, 620, 624, 624]}, "(0, 0, ζ)": {"ζ = 0": [0, 0, 0, 70, 86, 86, 107, 138, 157, 157, 180, 180, 216, 244, 250, 250, 255, 255, 256, 259, 259, 301, 301, 308, 315, 315, 327, 329, 329, 330, 330, 331, 340, 351, 360, 385, 385, 387, 404, 447, 456, 487, 490, 490, 497, 541, 573, 573, 590, 590, 625, 636, 676, 686], "ζ = 1/4*": [28, 28, 53, 75, 77, 77, 101, 128, 163, 163, 179, 179, 220, 240, 246, 246, 256, 256, 261, 261, 263, 299, 299, 301, 310, 310, 328, 328, 331, 333, 339, 343, 343, 353, 359, 368, 378, 378, 418, 441, 461, 479, 491, 491, 509, 537, 574, 574, 589, 589, 626, 633, 678, 685], "ζ = 1/2": [55, 55, 56, 56, 88, 88, 98, 98, 171, 171, 175, 175, 231, 231, 243, 243, 259, 259, 260, 260, 282, 282, 299, 299, 306, 306, 328, 328, 336, 336, 344, 344, 358, 358, 360, 360, 365, 365, 432, 432, 469, 469, 493, 493, 526, 526, 575, 575, 587, 587, 629, 629, 682, 682]}}, "density_of_states": {"bin_width_cm-1": 40, "percent_of_modes": [0, 2, 8, 8, 5, 6, 11, 12, 11, 5, 6, 4, 6, 1, 4, 8, 3, 0]}, "mean_frequency_cm-1": 336, "mean_frequency_by_element_cm-1": {"Li": 340, "Ge": 313, "F": 338}, "debye_temperature_of_the_mean_frequency_K": 644, "widest_gap_cm-1": 32, "branch_groups": [{"branches": 46, "range_cm-1": [0, 541], "kinetic_energy_percent": {"F": 65, "Li": 25}}, {"branches": 8, "range_cm-1": [573, 686], "kinetic_energy_percent": {"F": 76, "Ge": 20}}], "zero_point_energy_meV_per_atom": 62.4, "vibrational_free_energy_meV_per_atom": {"50 K": 62, "100 K": 61, "200 K": 52, "298 K": 36, "600 K": -51, "1000 K": -222}, "vibrational_entropy_J_per_K_mol_atoms": {"50 K": 1.0, "100 K": 4.2, "200 K": 12.3, "298 K": 19.4, "600 K": 34.7, "1000 K": 47.0}, "isochoric_heat_capacity_J_per_K_mol_atoms": {"50 K": 2.4, "100 K": 7.6, "200 K": 15.8, "298 K": 19.7, "600 K": 23.4, "1000 K": 24.4}, "isochoric_specific_heat_at_298_K_J_per_g_K": 0.884, "mean_on_site_force_constant_N_per_m": {"Li": 51, "Ge": 613, "F": 161}, "rms_displacement_along_one_axis_at_298_K_Å": {"Li": 0.123, "Ge": 0.076, "F": 0.104}, "rms_displacement_along_one_axis_at_0_K_Å": {"Li": 0.089, "Ge": 0.037, "F": 0.061}, "rms_displacement_by_axis_at_298_K_Å": {"Li": {"c": 0.11, "perpendicular to c": 0.129}, "Ge": {"c": 0.073, "perpendicular to c": 0.077}, "F": {"c": 0.098, "perpendicular to c": 0.106}}}, "ground_state": {"method": "r²SCAN", "program": "dft", "energy_above_hull_meV_per_atom": 0, "magnetic_order": "none"}, "notes_on_the_results": {"notes": ["The zone's boundary is listed only where a wave doubles the cell. The softest mode there has 56% of its kinetic energy on F and 38% on Ge, and moves the atoms mostly perpendicular to c."]}, "run_times": {"this_property": ["r²SCAN single point, 11 runs (18 atoms, 64 k-points): 10 to 16 s each on 4 vCPUs (AMD EPYC), summing to 2.5 min.", "r²SCAN single point, 49 runs: from 8 s (36 atoms, 32 k-points) to 20 s (72 atoms, 16 k-points) on 16 vCPUs (AMD EPYC), summing to 10 min.", "r²SCAN DFPT permittivity and Born charges with their ground state (18 atoms, 75 k-points, further k-points of its own for the field's response): 9 s on 16 vCPUs (AMD EPYC).", "phonopy, phonon spectrum and thermal properties from given force constants (18 atoms): 3 s on 4 vCPUs (AMD EPYC).", "phonopy, phonon density of states from given force constants (18 atoms): 2 s on 4 vCPUs (AMD EPYC).", "phonopy, phonon dispersion from given force constants (18 atoms): 2 s on 4 vCPUs (AMD EPYC).", "Together these used 3.0 vCPU-hours."]}}